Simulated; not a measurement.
{"formula": "BiOCl", "space_group": "P4/nmm", "property": "point defect", "of": {"defect": "interstitial Cl"}, "method": {"name": "HSE06 supercell at one k-point, with the atoms held where r²SCAN+rVV10 left them after a search in PBEsol, and corrected for its size", "program": "VASP 6.6.1, with our DFT code for the band gap and the permittivities, and pydefect 0.10.1 for the correction"}, "notes": ["Charges from +5 to −1 were calculated, in a supercell of 48 atoms whose images lie 10.7 Å apart. There, at one mean-value k-point, away from Γ, VASP relaxed 33 defect structures with PBEsol, and then, with r²SCAN+rVV10, the best at each charge that the defect held. A relaxation stops, often at its first step in the second functional, once it is predicted to gain under 4 meV more in the first or 8 meV in the second, and that gain is counted. One that runs out of steps may have up to 50 meV left. The size correction (after Kumagai and Oba) uses a static permittivity of 12 to 59 by axis.", "Each charge's spin was chosen at a k-point that splits degenerate levels, and in PBEsol unless another came close there, so a higher one may be the true one. Only its likeliest places were calculated, so a lower one may have been missed. Only the nearest neighbours are listed, so longer bonds may be left out.", "In such a compound of Bi, HSE06's gap may be too wide as well as too narrow, and the levels' depths err with it.", "The remaining notes are on the crystal's structure and ground state.", "Without spin–orbit coupling, a wide gap in r²SCAN+rVV10 of an oxide of Bi is typically within about 10% of the measured edge of absorption.", "With spin–orbit coupling a gap in r²SCAN+rVV10 is usually too narrow, so it needn't be nearer the real one than the gap without."], "caution": "Some of these results are doubtful; see the notes after them.", "values": {"host_band_gap_eV": 3.58, "stable_charges": null, "transition_levels": [{"charges": "+4/+1", "above_valence_band_eV": null, "below_conduction_band_eV": null}, {"charges": "+1/-1", "above_valence_band_eV": 1.9, "below_conduction_band_eV": 1.68}]}, "structure": {"origin_choice": 2, "cell": {"a": 3.887, "c": 7.377}, "sites": [["Bi", "2c", 0.25, 0.25, 0.17], ["O", "2a", 0.75, 0.25, 0], ["Cl", "2c", 0.25, 0.25, 0.6492]], "relaxed_in": "r²SCAN+rVV10", "starting_structure": "a measured one from the Crystallography Open Database"}, "ground_state": {"method": "r²SCAN+rVV10", "program": "our DFT code", "energy_above_hull_meV_per_atom": 0, "magnetic_order": "none"}, "notes_on_the_results": {"notes": ["VASP then ran HSE06 on seven of the defect's structures and on the perfect cell, with the atoms held. Those are the states that were stable in r²SCAN or might become so, and the hybrid hasn't tested any other charge. The valence-band top is the perfect cell's highest level, moved by r²SCAN's step from its k-point to the true top, and the gap of 3.6 eV is HSE06's by our DFT code. These values leave out spin–orbit coupling, which narrows the ground state's gap by 0.33 eV.", "The study in r²SCAN has these doubts. The energy at a charge of +5 turns on whether one of its orbitals shifts with a band edge from r²SCAN to HSE06, so neither that nor its levels are settled. The closed shell at a charge of +3 came out unstable beside a stable open one, from whose structure it wasn't started. So a lower form or spin of it may have been missed, and its energy and levels aren't settled. Whether a charge more positive than +3 is stable isn't known, since that turns on an energy that this method can't give. The hybrid ran only on its structures, so a level beside a charge of +3 isn't settled here either.", "As the Fermi level rises through the gap, the defect's charge seems to go from +4 to +1, then −1. (+4/+1) isn't settled, and came out 0.24 eV above the valence-band top and 3.34 eV below the conduction-band bottom. It takes more than one electron at once (negative U), and there the charge +3 lies 0.08 eV higher and +2 lies 0.17 eV higher. (+1/−1) lies 1.90 eV above the valence-band top and 1.68 eV below the conduction-band bottom. It takes more than one electron at once (negative U), and there the charge 0 lies 0.32 eV higher.", "Counting from the valence-band top, the study from r²SCAN+rVV10's energies, in the same gap, has (+5/+2) at 0.08 eV; (+2/+1) at 0.32 eV; (+1/−1) at 1.88 eV. Not all of that study's levels are settled.", "At a charge of −1, it has 4 Cl at 2.79 Å and 4 Bi at 3.00 to 3.07 Å. At a charge of +1, it has 2 Cl at 2.18 Å. At a charge of +4, with one unpaired electron and 59% of the atoms' spin on two Cl and two O, it has 2 O at 1.57 Å, and one Bi atom has moved 1.4 Å away from it.", "At a charge of +4, HSE06 leaves a force of 1.2 eV/Å, net of any in the perfect cell, on an atom, so that state might gain up to some tenths of an eV by relaxing.", "That near the valence-band top, and at so high a charge, (+4/+1) may not lie in the gap at all, given the error of the correction for the cell's size."], "on_the_method": {"known_error": "This sort of defect wasn't checked systematically, but donors' levels deeper than 0.1 eV were 0.3 eV from measured ones on average, and anion vacancies' 0.5 eV."}}, "run_times": {"this_property": ["Our DFT code, r²SCAN single point, 2 runs (6 atoms): 3 s (72 k-points) and 6 s (384 k-points) on 4 vCPUs (AMD EPYC).", "Our DFT code, r²SCAN single point with band energies, 4 runs (6 atoms, 72 k-points): from 4 s (bands at 10 k-points) to 7 s (bands at 51 k-points) on 4 vCPUs (AMD EPYC), summing to 22 s.", "Our DFT code, HSE06 single point with band energies (6 atoms, 75 k-points, bands at 4 k-points): 16 s on 16 vCPUs (AMD EPYC).", "Our DFT code, r²SCAN single point with band energies (6 atoms, 216 k-points, bands at 4 k-points): 6 s on 4 vCPUs (AMD EPYC).", "Our DFT code, r²SCAN DFPT Γ-point phonons, permittivity and Born charges with their ground state (6 atoms, 72 k-points, further k-points of its own for the field's response): 26 s on 4 vCPUs (AMD EPYC).", "Our DFT code, r²SCAN DFPT Γ-point phonons with their ground state (6 atoms, 300 k-points): 18 s on 16 vCPUs (AMD EPYC).", "pydefect, finite-size charge corrections, 44 runs: 1 to 4 s each on 4 vCPUs (AMD EPYC), summing to 1.8 min.", "Its runs, timed or not, include those on the perfect crystal, and the semilocal search for the defect's structures."]}}